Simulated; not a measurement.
{"material": "Pm-3m MgPd(110) on Pnma NiGe(101)", "family": "joints between two conductors", "design": {"substrate": "NiGe", "film": "MgPd", "fit": 1}, "method": "One abrupt interface between two stoichiometric slabs in vacuum, at 0 K, with the film strained to the substrate. Indices are on the axes of each space group's standard setting. Each crystal was relaxed beforehand in r²SCAN+rVV10 in VASP. The learned potential PET-MAD ranked its faces and endings, and with D3 chose the arrangement, and but for magnetic metals and some other magnets set the film's thinning and inner displacements and each slab's far face, which DFT holds as they are. r²SCAN+rVV10 in our DFT code (PAW, 480 eV, dipole correction) relaxed up to 6 Å on each side of the interface, and the same atoms of each slab alone, for up to three pairs of endings. The values are those of the pair with the highest work of separation less the cost of its two cuts, which is the potential's less what the bare slabs gain in DFT.", "check_against_measurements": {"summary": "The works were compared with published values for 30 pairs. The 6 pairs of solid elements, whose values rest on estimated surface energies, were 0.27 J/m² off (root mean square), but the 24 of a metal on a carbide, nitride or boride, mostly measured as liquid drops and then raised by 28% (the median by which the solid metals' calculated surface energies exceed their liquids' measured surface tensions), were 1.3 J/m² too high on average, and their differences hardly beat predicting none (1.15 against 1.26 J/m²). The work functions of 41 faces, nearly all of elements, were 0.31 eV off, and 0.11 eV too low on average. Works between other compounds, and the distance, are unchecked. About a fifth of the library was added after this comparison: most of its magnets, ordered alloys and semimetals, every crystal of over 24 atoms, and those with Pr, Nd or a noble gas.", "properties": {"work of separation": {"bar": "missed, with an error in a change of 1.18 J/m², against a bar of 0.45 and 1.44 for predicting no change", "least_change_taken_as_resolved": "1.45 J/m²"}, "contact potential": {"bar": "missed, with an error in a change of 0.41 eV, against a bar of 0.30 and 0.82 for predicting no change", "least_change_taken_as_resolved": "0.45 eV"}}}, "warnings": ["Nothing tests how far the two crystals would react in time, or whether this interface could be grown. Other faces, endings or oxygen contents can give very different values."], "substrate": {"formula": "NiGe", "space_group": "Pnma", "lattice_lengths_A": [5.315, 3.426, 5.777], "face": "(101)", "cells_in_the_ending": 1, "outer_planes_before_relaxing": "Ge, Ni₂Ge at 0.8 Å, Ni₂Ge at 2.3 Å", "on_the_relaxed_bare_face": "each element's outermost atom lies at a depth of 0.0 Å for Ge and 0.8 Å for Ni", "bare_work_function_eV": 5.0}, "film": {"formula": "MgPd", "space_group": "Pm-3m", "lattice_lengths_A": [3.142, 3.142, 3.142], "face": "(110)", "cells_in_the_ending": 1, "outer_planes_before_relaxing": "MgPd, MgPd at 2.2 Å", "on_the_relaxed_bare_face": "each element's outermost atom lies at a depth of 0.0 Å for Mg and 0.4 Å for Pd", "note": "The lattice lengths are the unstrained crystal's, and the bare levels the strained film's.", "bare_work_function_eV": 4.24}, "fit": "6 cells of MgPd(110) on 3 of NiGe(101), with [1-10] along [1-1-1], in 80.7 Å² and 144 atoms; the film is strained by +0.1% and −3.8% in the plane and +1.1% along its normal", "values": {"work_of_separation_J_per_m2": 2.39, "shortest_distance_across_A": 2.44, "contact_potential_eV": -0.76}, "standard_errors": {"work_of_separation_J_per_m2": 0.05, "contact_potential_eV": 0.14, "shortest_distance_across_A": 0.01}, "definitions": {"work_of_separation_J_per_m2": "The energy to part the interface into two relaxed slabs, with the film still strained.", "shortest_distance_across_A": "The shortest distance between an atom of the substrate and one of the film.", "contact_potential_eV": "The film's work function less the substrate's, on the bare faces that join.", "standard_errors": "Rough allowances for tied endings, a field in a slab, charge in r²SCAN's bands or a semimetal's gap on the k-mesh. They aren't statistical, and leave out the method's own error."}, "search": ["the learned potential PET-MAD, with D3's dispersion, relaxed 32 placings of 2 pairs of endings, and has a work of separation of 2.62 J/m² for this one", "NiGe ends, before relaxing and in one cell of its face, in Ge, Ni₂Ge at 0.8 Å, Ni₂Ge at 2.3 Å", "MgPd ends, before relaxing and in one cell of its face, in MgPd, MgPd at 2.2 Å"], "other_endings": ["in the same DFT with NiGe ending in Ni₂Ge, Ge at 0.8 Å, Ge at 1.6 Å, Ni₂Ge at 2.4 Å, which ranks 0.03 J/m² behind: contact potential −0.49 eV and work of separation 2.49 J/m², with a bare work function of 4.73 eV for NiGe and Pd–Ge nearest across (its joined cell's furthest atom, of Ge, moved 0.36 Å)", "another pair of endings ties with the first, in this ranking or in the potential's alone, so its values could have come first"], "bonding": "shortest distance across 2.44 Å (Pd–Ge, the film's atom first); contacts within 1.17 times their covalent radii and 0.7 Å of both atoms' shortest: Pd–Ge 11.2 per nm² at 2.44–2.72 Å, Mg–Ge 9.9 per nm² at 2.51–3.00 Å, Pd–Ni 5.0 per nm² at 2.71–2.89 Å, Mg–Ni 8.7 per nm² at 2.73–3.03 Å", "structure": {"cell_A": [[3.426, 7.85, 0.0], [-10.277, 0.0, 0.0], [0.0, 0.0, 38.4]], "symbols": "Ge Ge Ni Ni Ni Ni Ge Ge Ge Ge Ni Ni Ni Ni Ge Ge Ge Ge Ni Ni Ni Ni Ge Ge Ge Ge Ni Ni Ni Ni Ge Ge Ge Ge Ni Ni Ni Ni Ge Ge Ge Ge Ni Ni Ni Ni Ge Ge Ge Ge Ni Ni Ni Ni Ge Ge Ge Ge Ni Ni Ni Ni Ge Ge Ge Ge Ni Ni Ni Ni Ge Ge Mg Pd Mg Pd Mg Pd Mg Pd Mg Pd Mg Pd Mg Pd Mg Pd Mg Pd Mg Pd Mg Pd Mg Pd Mg Pd Mg Pd Mg Pd Mg Pd Mg Pd Mg Pd Mg Pd Mg Pd Mg Pd Mg Pd Mg Pd Mg Pd Mg Pd Mg Pd Mg Pd Mg Pd Mg Pd Mg Pd Mg Pd Mg Pd Mg Pd Mg Pd Mg Pd Mg Pd", "substrate_atoms": 72, "positions_from_the_learned_potential_A": [[-6.0, 4.12, 7.26], [-5.99, 0.81, 7.85], [-4.28, 2.49, 8.0], [-6.0, 6.34, 8.17], [-4.28, 0.15, 9.46], [-6.0, 4.0, 9.6], [-4.28, 5.66, 9.6], [-4.28, 2.46, 10.3], [-5.99, 0.37, 11.11], [-5.99, 5.03, 11.81], [-4.28, 6.68, 11.88], [-6.0, 2.71, 11.94], [-4.27, 4.47, 13.42], [-6.0, 0.49, 13.46], [-4.29, 2.13, 13.51], [-4.28, 6.8, 14.23], [-5.99, 4.72, 15.08], [-5.99, 1.53, 15.79], [-4.26, 3.18, 15.68], [-6.01, 7.02, 15.88], [-4.15, 1.05, 17.23], [-5.81, 5.02, 17.37], [-4.16, 6.73, 17.57], [-4.29, 3.33, 17.96], [-2.57, 4.12, 7.26], [-2.57, 0.81, 7.85], [-0.85, 2.49, 8.0], [-2.57, 6.34, 8.17], [-0.86, 0.15, 9.46], [-2.57, 4.0, 9.6], [-0.86, 5.66, 9.6], [-0.86, 2.46, 10.3], [-2.57, 0.37, 11.11], [-2.57, 5.03, 11.81], [-0.85, 6.68, 11.88], [-2.57, 2.71, 11.94], [-0.87, 4.45, 13.41], [-2.57, 0.47, 13.43], [-0.85, 2.12, 13.52], [-0.87, 6.79, 14.19], [-2.54, 4.74, 15.09], [-2.55, 1.51, 15.63], [-0.83, 3.14, 15.7], [-2.54, 7.07, 15.86], [-0.93, 0.76, 17.17], [-2.39, 4.81, 17.43], [-0.89, 6.62, 17.55], [-0.97, 2.89, 17.96], [0.85, 4.12, 7.26], [-9.42, 0.81, 7.85], [-7.71, 2.49, 8.0], [0.86, 6.34, 8.17], [-7.71, 0.15, 9.46], [0.86, 4.0, 9.6], [-7.71, 5.66, 9.6], [-7.71, 2.46, 10.3], [-9.42, 0.37, 11.11], [0.86, 5.03, 11.81], [2.57, 6.68, 11.88], [0.86, 2.71, 11.94], [-7.71, 4.46, 13.44], [-9.41, 0.47, 13.46], [-7.71, 2.12, 13.52], [2.56, 6.8, 14.21], [0.83, 4.73, 15.06], [-9.4, 1.47, 15.77], [-7.74, 3.14, 15.68], [0.82, 7.03, 15.84], [-7.69, 1.23, 17.43], [0.54, 4.75, 17.37], [2.42, 6.32, 17.46], [-7.6, 3.62, 17.92], [-8.98, 0.72, 31.14], [2.44, 7.26, 30.86], [-6.41, 6.6, 28.75], [-0.13, 1.37, 28.79], [-8.98, 0.71, 26.55], [2.44, 7.25, 26.55], [-6.43, 6.61, 24.3], [-0.13, 1.37, 24.33], [-8.99, 0.68, 22.12], [2.44, 7.26, 21.97], [-6.32, 6.67, 19.71], [-0.25, 1.39, 19.88], [-7.26, 4.65, 31.14], [0.73, 3.34, 30.86], [-8.12, 2.68, 28.75], [1.59, 5.29, 28.79], [-7.26, 4.64, 26.55], [0.73, 3.33, 26.55], [-8.1, 2.67, 24.34], [1.59, 5.3, 24.33], [-7.27, 4.65, 22.11], [0.73, 3.34, 22.2], [-8.25, 2.52, 20.07], [1.71, 5.29, 19.81], [-1.55, 2.03, 31.14], [-3.84, 0.72, 30.86], [-2.41, 0.06, 28.75], [-2.98, 2.68, 28.79], [-1.55, 2.02, 26.55], [-3.84, 0.71, 26.55], [-2.4, 0.07, 24.28], [-2.99, 2.68, 24.32], [-1.55, 2.02, 22.11], [-3.83, 0.73, 21.99], [-2.45, 0.04, 19.5], [-2.86, 2.69, 19.82], [0.16, 5.95, 31.14], [-2.12, 4.64, 30.86], [-0.7, 3.98, 28.75], [-1.27, 6.6, 28.79], [0.16, 5.95, 26.55], [-2.13, 4.64, 26.55], [-0.71, 3.99, 24.36], [-1.27, 6.61, 24.33], [0.2, 5.99, 22.12], [-2.13, 4.67, 22.17], [-0.61, 4.18, 20.08], [-1.3, 6.66, 19.99], [-4.41, 3.34, 31.14], [-6.69, 2.03, 30.86], [-5.27, 1.37, 28.75], [-5.84, 3.99, 28.79], [-4.41, 3.33, 26.55], [-6.69, 2.02, 26.55], [-5.25, 1.36, 24.31], [-5.83, 3.98, 24.32], [-4.4, 3.32, 22.06], [-6.67, 2.02, 22.1], [-5.32, 1.37, 19.66], [-5.93, 3.96, 19.87], [-2.7, 7.26, 31.14], [-4.98, 5.95, 30.86], [-3.55, 5.29, 28.75], [-7.55, 0.06, 28.79], [-2.7, 7.25, 26.55], [-4.98, 5.95, 26.55], [-3.57, 5.3, 24.33], [-7.55, 0.06, 24.34], [-2.72, 7.28, 22.14], [-4.99, 5.93, 22.07], [-3.55, 5.27, 19.89], [-7.52, 0.02, 19.89]], "relaxed_positions_A": [[-6.0, 4.12, 7.26], [-5.99, 0.81, 7.85], [-4.28, 2.49, 8.0], [-6.0, 6.34, 8.17], [-4.28, 0.15, 9.46], [-6.0, 4.0, 9.6], [-4.28, 5.66, 9.6], [-4.28, 2.46, 10.3], [-5.99, 0.37, 11.11], [-5.99, 5.03, 11.81], [-4.28, 6.68, 11.88], [-6.0, 2.71, 11.94], [-4.28, 4.42, 13.4], [-6.0, 0.44, 13.43], [-4.29, 2.09, 13.51], [-4.28, 6.75, 14.23], [-5.98, 4.67, 15.07], [-6.0, 1.5, 15.77], [-4.23, 3.13, 15.68], [-6.0, 6.98, 15.87], [-4.2, 0.99, 17.21], [-5.79, 5.0, 17.37], [-4.14, 6.71, 17.58], [-4.28, 3.28, 17.96], [-2.57, 4.12, 7.26], [-2.57, 0.81, 7.85], [-0.85, 2.49, 8.0], [-2.57, 6.34, 8.17], [-0.86, 0.15, 9.46], [-2.57, 4.0, 9.6], [-0.86, 5.66, 9.6], [-0.86, 2.46, 10.3], [-2.57, 0.37, 11.11], [-2.57, 5.03, 11.81], [-0.85, 6.68, 11.88], [-2.57, 2.71, 11.94], [-0.86, 4.41, 13.38], [-2.56, 0.42, 13.41], [-0.84, 2.08, 13.52], [-0.86, 6.75, 14.18], [-2.55, 4.71, 15.04], [-2.55, 1.46, 15.64], [-0.84, 3.1, 15.7], [-2.52, 7.04, 15.85], [-0.91, 0.73, 17.16], [-2.4, 4.73, 17.37], [-0.93, 6.55, 17.59], [-0.95, 2.85, 17.97], [0.85, 4.12, 7.26], [-9.42, 0.81, 7.85], [-7.71, 2.49, 8.0], [0.86, 6.34, 8.17], [-7.71, 0.15, 9.46], [0.86, 4.0, 9.6], [-7.71, 5.66, 9.6], [-7.71, 2.46, 10.3], [-9.42, 0.37, 11.11], [0.86, 5.03, 11.81], [2.57, 6.68, 11.88], [0.86, 2.71, 11.94], [-7.7, 4.42, 13.42], [-9.41, 0.42, 13.43], [-7.71, 2.09, 13.52], [2.56, 6.75, 14.22], [0.84, 4.69, 15.03], [-9.39, 1.42, 15.77], [-7.75, 3.1, 15.68], [0.8, 6.99, 15.87], [-7.68, 1.2, 17.44], [0.55, 4.71, 17.35], [2.42, 6.29, 17.45], [-7.59, 3.61, 17.91], [-8.97, 0.74, 31.2], [2.45, 7.28, 30.92], [-6.4, 6.62, 28.81], [-0.12, 1.39, 28.85], [-8.97, 0.73, 26.61], [2.45, 7.27, 26.61], [-6.42, 6.61, 24.33], [-0.12, 1.38, 24.38], [-8.99, 0.68, 22.14], [2.44, 7.26, 21.99], [-6.33, 6.66, 19.71], [-0.27, 1.38, 19.91], [-7.26, 4.67, 31.2], [0.73, 3.36, 30.92], [-8.12, 2.7, 28.81], [1.59, 5.31, 28.85], [-7.26, 4.66, 26.61], [0.73, 3.35, 26.61], [-8.1, 2.68, 24.37], [1.58, 5.3, 24.37], [-7.27, 4.65, 22.12], [0.72, 3.34, 22.21], [-8.25, 2.5, 20.05], [1.7, 5.26, 19.82], [-1.55, 2.05, 31.2], [-3.83, 0.74, 30.92], [-2.41, 0.08, 28.81], [-2.98, 2.7, 28.85], [-1.55, 2.04, 26.61], [-3.83, 0.73, 26.61], [-2.4, 0.08, 24.32], [-2.98, 2.7, 24.37], [-1.56, 2.02, 22.15], [-3.82, 0.74, 22.02], [-2.46, 0.03, 19.5], [-2.84, 2.68, 19.85], [0.16, 5.97, 31.2], [-2.12, 4.67, 30.92], [-0.69, 4.01, 28.81], [-1.26, 6.62, 28.85], [0.16, 5.97, 26.61], [-2.12, 4.66, 26.61], [-0.71, 4.0, 24.39], [-1.26, 6.62, 24.39], [0.19, 6.0, 22.15], [-2.13, 4.68, 22.19], [-0.62, 4.19, 20.08], [-1.29, 6.67, 20.03], [-4.4, 3.36, 31.2], [-6.69, 2.05, 30.92], [-5.26, 1.39, 28.81], [-5.83, 4.01, 28.85], [-4.41, 3.35, 26.61], [-6.69, 2.04, 26.61], [-5.24, 1.38, 24.34], [-5.83, 4.0, 24.36], [-4.4, 3.32, 22.08], [-6.67, 2.02, 22.12], [-5.32, 1.36, 19.67], [-5.92, 3.95, 19.87], [-2.69, 7.28, 31.2], [-4.97, 5.97, 30.92], [-3.55, 5.31, 28.81], [-7.54, 0.08, 28.85], [-2.69, 7.27, 26.61], [-4.98, 5.97, 26.61], [-3.57, 5.32, 24.37], [-7.55, 0.08, 24.39], [-2.71, 7.29, 22.17], [-4.98, 5.93, 22.09], [-3.54, 5.26, 19.88], [-7.52, 0.01, 19.9]], "largest_force_eV_per_A": 0.014}, "run_times": ["structure search with the learned potential PET-MAD and D3 (144 atoms): 171 s on 16 vCPUs (AMD EPYC).", "r²SCAN+rVV10 relaxation of a slab in our DFT code, 5 runs (72 to 144 atoms): 103 to 357 s each on 16 vCPUs (AMD EPYC, Intel Xeon).", "r²SCAN+rVV10 single point of a slab in our DFT code, 5 runs (72 to 144 atoms): 93 to 727 s each on 16 vCPUs (AMD EPYC)."]}